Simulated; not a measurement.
{"formula": "Rb3CaV2F9", "space_group": "P-3m1", "property": "refractive index and optical absorption", "method": {"name": "r²SCAN+U by independent particles, moved to HSE06's gap, without excitons, local fields, phonons or spin–orbit coupling", "program": "dft", "known_error": "We have no test on magnets, and in our tests on 54 other crystals with direct gaps over 1.2 eV, it missed the refractive index measured below the gap by 3% on average."}, "notes": ["In a magnet one shift for all transitions is crude, and those within an ion's own shell, which colour many such crystals, are missing.", "The onsets share the error of HSE06's gap. In our tests on 44 magnetic insulators of 3d metals, HSE06 missed the measured gap, mostly an edge of absorption, by 0.7 eV on average, and was usually too wide.", "The remaining notes are on the crystal's structure and ground state.", "In our tests on five chlorides and bromides, the gap in r²SCAN with a U was up to 1.5 eV too narrow. We have tested no fluoride, whose gap may be several eV too narrow.", "r²SCAN+U can choose the wrong magnetic order, or give one to a crystal that really has none."], "structure": {"cell": {"a": 6.034, "c": 7.403}, "sites": [["Rb", "1a", 0, 0, 0], ["Rb", "2d", "1/3", "2/3", 0.3269], ["Ca", "1b", 0, 0, 0.5], ["V", "2d", "1/3", "2/3", 0.8396], ["F", "3e", 0.5, 0, 0], ["F", "6i", 0.1724, 0.8276, 0.6755]], "relaxed_in": "r²SCAN+U (U = 1 eV on V)", "starting_structure": "a calculated one from the Alexandria database"}, "values": {"refractive_index_at_long_wavelengths": 1.51, "electronic_permittivity": 2.28, "refractive_index_at_589_nm": 1.52, "birefringence_at_long_wavelengths": 0.001, "birefringence_at_589_nm": 0.001, "abbe_number": 75, "onset_of_direct_absorption_at_1_per_μm_eV": 5.61, "onset_above_band_gap_eV": 1.83, "onset_of_direct_absorption_at_10_per_μm_eV": 5.7, "direct_absorption_at_589_nm_per_μm": 0, "efficiency_of_an_ideal_solar_cell_0.5_μm_thick_by_direct_absorption_percent": 0.0}, "ground_state": {"method": "r²SCAN+U", "program": "dft", "energy_above_hull_meV_per_atom": 1, "magnetic_order": "antiferromagnetic"}, "notes_on_the_results": {"notes": ["Every transition is moved up by 0.85 eV, which makes the least direct gap 3.86 eV, as in HSE06. The band gap in HSE06 is 3.78 eV, and without phonons nothing is absorbed between the two.", "The transition across r²SCAN+U's least direct gap, at Γ, is forbidden or nearly so: its Kane energy 2|p|²/m is under 0.01 eV. No transition at that point up to 3.0 eV higher has a mean Kane energy of 1 eV.", "Direct absorption that is under 1 per μm, but can still matter in a thick piece, begins at the least direct gap of 3.86 eV.", "The polarisations' onsets lie close together: their spread, from where one reaches 1 per μm to where all do, is 0.02 eV.", "Up to 11 eV, the mean ε₂, smoothed by 0.1 eV, has peaks of 0.55 at 5.8 eV, 0.37 at 6.2 eV, 0.62 at 9.3 eV and 1.5 at 10.3 eV."]}, "run_times": {"this_property": ["HSE06 single point with band energies (15 atoms, 36 k-points, bands at 3 k-points, spin-polarised): 58 s on 16 vCPUs (Intel Xeon).", "r²SCAN+U single point with independent-particle optics (15 atoms, 144 k-points, 127 bands, k·p interpolation between the k-points, spin-polarised): 99 s on 4 vCPUs (Intel Xeon).", "r²SCAN+U single point with independent-particle optics (15 atoms, 144 k-points, 1 k-point for the optics, 40 empty bands, spin-polarised): 62 s on 4 vCPUs (Intel Xeon).", "Together these used 26 vCPU-minutes."]}}